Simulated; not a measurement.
{"formula": "MgVBO4", "space_group": "Cmcm", "property": "electric field gradients and quadrupole couplings", "method": {"name": "r²SCAN+U (U = 1 eV on V)", "program": "dft", "known_error": "In our tests on 74 crystals, none a known magnet or with a U, 83 quadrupole couplings lay typically 10% from the measured ones, but small ones can be far off, and in four salts with nearly degenerate d orbitals Fe's Mössbauer splittings were mostly 1.6 to 3 times too large."}, "notes": ["The gradients are for atoms at rest. Vzz is the tensor's principal value of largest size. A coupling is the size of eQVzz/h, for the isotope's tabulated quadrupole moment Q (Stone, IAEA, INDC(NDS)-0833, 2021). A site's number counts its element's sites in the structure's order.", "The gradients are those of the magnetic state, whose order, uneven filling of the orbitals or slight distortion can give a site a gradient or an asymmetry that the structure's symmetry forbids. Where it makes a site's atoms differ, the largest is given. An NQR line leaves out the hyperfine field of that order, which would split it.", "The remaining notes are on the crystal's structure and ground state.", "In our tests on oxides, the gap in r²SCAN with a U missed measured ones by 0.5 eV on average, and was about as often too wide as too narrow.", "r²SCAN+U can choose the wrong magnetic order, or give one to a crystal that really has none."], "caution": "The crystal's structure or ground state is in some doubt; see the notes after the results.", "structure": {"cell": {"a": 5.234, "b": 7.91, "c": 6.052}, "sites": [["Mg", "4c", 0, 0.3304, 0.25], ["V", "4a", 0, 0, 0], ["B", "4c", 0, 0.6569, 0.25], ["O", "8f", 0, 0.2415, 0.5534], ["O", "8g", 0.2323, 0.5379, 0.25]], "relaxed_in": "r²SCAN+U (U = 1 eV on V)", "starting_structure": "a calculated one from the Alexandria database"}, "values": {"sites": {"Mg": {"Vzz_1e21_V_per_m2": -3.0, "asymmetry": 0.66, "isotope": "25Mg", "quadrupole_coupling_size_MHz": 14.4, "highest_NQR_line_MHz": 4.04}, "V": {"Vzz_1e21_V_per_m2": 7.21, "asymmetry": 0.46, "isotope": "51V", "quadrupole_coupling_size_MHz": 9.06, "highest_NQR_line_MHz": 1.9}, "B": {"Vzz_1e21_V_per_m2": -0.59, "asymmetry": 0.79, "Vzz_axis": "along c", "isotope": "11B", "quadrupole_coupling_size_MHz": 0.576, "highest_NQR_line_MHz": 0.317}, "O1": {"Vzz_1e21_V_per_m2": 6.73, "asymmetry": 0.27, "isotope": "17O", "quadrupole_coupling_size_MHz": 4.17, "highest_NQR_line_MHz": 1.23}, "O2": {"Vzz_1e21_V_per_m2": 6.27, "asymmetry": 0.26, "isotope": "17O", "quadrupole_coupling_size_MHz": 3.88, "highest_NQR_line_MHz": 1.15}}}, "ground_state": {"method": "r²SCAN+U", "program": "dft", "energy_above_hull_meV_per_atom": 94, "magnetic_order": "antiferromagnetic"}, "notes_on_the_results": {"notes": ["By Löwdin's projections, B's p orbital along the axis of Vzz holds 0.62 electrons, and the two across it 0.61 each on average. These counts move charge from anions to cations, so they compare only between sites with like neighbours, and to about 0.03 electron. In our tests an imbalance of under 0.2 electron followed the gradient poorly.", "The remaining notes are on the crystal's structure and ground state.", "The electrons with a U may settle in several states, and this is the lowest that a search found in this cell."]}, "run_times": {"this_property": ["r²SCAN+U single point with electric field gradients (28 atoms, 144 k-points, spin-polarised): 21 s on 16 vCPUs (AMD EPYC).", "r²SCAN+U single point (28 atoms, 144 k-points, spin-polarised): 24 s on 16 vCPUs (AMD EPYC).", "Together these used 12 vCPU-minutes."]}}